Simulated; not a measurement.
{"formula": "Tl4FeF6", "space_group": "P4/mnc", "property": "Bader charges", "method": {"name": "r²SCAN+U (U = 2.5 eV on Fe), with Bader's analysis of the density", "program": "our DFT code", "known_error": "In our tests on over 100 crystals, our DFT code's and VASP's mean charges of an element differed by 0.01 e in the median, and by about 0.3 e at most, in perchlorates, where our DFT code's match a calculation with all the electrons."}, "notes": ["A Bader charge is not an oxidation state: in a salt it's usually smaller, and in an alloy it also counts how the atoms share the space.", "Our own script averages the atoms' charges, and gives any maximum of the density on a bond between two like atoms of a non-metal or metalloid to those atoms.", "The values leave out spin–orbit coupling.", "The remaining notes are on the crystal's structure and ground state.", "In our tests on five chlorides and bromides, the gap in r²SCAN with a U was up to 1.5 eV too narrow. We have tested no fluoride, whose gap may be several eV too narrow.", "With spin–orbit coupling a gap in r²SCAN+U is usually too narrow, so it needn't be nearer the real one than the gap without.", "r²SCAN+U can choose the wrong magnetic order, or give one to a crystal that really has none."], "caution": "The crystal's structure or ground state is in some doubt; see the notes after the results.", "values": {"mean_charges_e": {"Tl": 0.84, "Fe": 1.55, "F": -0.82}, "mean_basin_volumes_Å3": {"Tl": 29.0, "Fe": 9.2, "F": 15.4}}, "structure": {"cell": {"a": 7.52, "c": 7.789}, "sites": [["Tl", "8g", 0.165, 0.665, 0.25], ["Fe", "2a", 0, 0, 0], ["F", "4e", 0, 0, 0.2556], ["F", "8h", 0.1211, 0.2583, 0]], "relaxed_in": "r²SCAN+U (U = 2.5 eV on Fe)", "starting_structure": "a calculated one from the Alexandria database"}, "ground_state": {"method": "r²SCAN+U", "program": "our DFT code", "energy_above_hull_meV_per_atom": 57, "magnetic_order": "antiferromagnetic", "kind_of_order_is_decided_in_this_method": false}, "notes_on_the_results": {"notes": ["The remaining notes are on the crystal's structure and ground state.", "The magnetic order is undecided, since the lowest states are too close to rank with confidence.", "The gap depends on the order: in r²SCAN+U and on the same k-points, another state, with a net moment of 4.0 μB per formula unit, has a gap that is 0.13 eV narrower."]}, "run_times": {"this_property": ["Our DFT code, r²SCAN+U single point with Bader charges (22 atoms, 5×5×5 k-mesh, spin-polarised): 49 s on 16 vCPUs (Intel Xeon)."]}}